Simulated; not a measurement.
{"material": "amorphous SiO₂/largely crystalline HfO₂ with an oxide layer of 50% Tm and 50% Y", "family": "dipole layers between amorphous silica and largely crystalline hafnia", "design": {"dopant": "Y", "codopant": "Tm", "share": 50}, "added_cations_1e14_per_cm2": {"Tm": 3.63, "Y": 3.63}, "method": "Learned potentials made this structure. NEP89 quenched the two films, and PET-MAD relaxed them, and then, with every mass set to 25 u, melted the middle of the stack at 5000 K, held it at 3200 K for 4.5 ps, cooled it to 1400 K in 9 ps and then to 100 K, and relaxed it. r²SCAN in our DFT code at 500 eV (PAW, Γ point, dipole correction) then relaxed it for up to 12 steps, towards 0.12 eV/Å. Atoms tagged 0 stayed where the potentials put them, and those tagged 2 moved as one body. The undoped stacks' and crystalline oxides' values were calculated beforehand in our DFT code, with the same PAW files. A threshold shift is the vacuum step of a blank, which is the same stack with a layer of HfO₂, less this stack's. The learned potential is poor for open 4f shells, so it melted Lu in place of Tm, and only the DFT relaxation tells the two apart. There Tm is trivalent, with its 4f electrons held in the core, so their levels are left out of the gap.", "check_against_measurements": "This method missed its check: for six elements, differences between mean shifts were 0.32 V off, where 0.25 was allowed and predicting no change gives 0.44. That supports a large change's direction, and not its size. The other quantities are unchecked. No measured shift was compared for Tm. Measured with Y alone, in other stacks: −0.14 V for 0.1 nm of its oxide, and −0.22 V for 0.7 nm (Zheng et al., IEEE Transactions on Electron Devices, 2022).", "limits": "There is no silicon channel, gate metal or fixed charge, and the layer was put at the interface by hand. The potentials have no explicit long-range electrostatics. PET-MAD's energies favour large dipoles more than r²SCAN's do, so it probably exaggerates differences between layers. The slab's free faces can set its gap. The melt's height is fixed by an assumed volume for each oxide, which the added thickness mostly repeats.", "note": "This is one small glass. Its step scatters from glass to glass by 0.6 to 1.2 V, depending on the layer, so only the mean of many is a prediction. A state's shares are as our DFT code divides it among the atoms, and another division would give other shares.", "caution": "Some of these results are doubtful; see the notes after them.", "zero_of_the_shifts": "The blank only adds HfO₂ to HfO₂, which should shift nothing, yet its vacuum step lies 0.26 ± 0.05 V from that of the stack with no layer, for an unknown cause. So the zero of these shifts is unsure by about that much, and those from the blank were mostly more negative than the measured ones.", "threshold_shift_of_all_cells_V": {"mean": -0.305, "standard_error": 0.077, "cells": 127, "mean_from_the_stack_with_no_layer": -0.043}, "r2SCAN": {"vacuum_step_hafnia_less_silica_eV": 0.486, "slab_gap_eV": 3.055, "highest_filled_state_shares": {"O": 0.95, "Si": 0.0, "Hf": 0.04, "Y": 0.01, "Tm": 0.01}, "lowest_empty_state_shares": {"O": 0.54, "Si": 0.45, "Hf": 0.0, "Y": 0.0, "Tm": 0.0}, "threshold_shift_V": -2.308, "largest_force_left_eV_per_angstrom": 0.185, "dopants": {"Tm": {"effective_coordination_number": 4.69, "oxygen_bond_angstrom": 2.152, "share_of_its_oxygens_on_Si": 0.53, "share_of_its_oxygens_on_Hf": 0.53}, "Y": {"effective_coordination_number": 5.79, "oxygen_bond_angstrom": 2.26, "share_of_its_oxygens_on_Si": 0.15, "share_of_its_oxygens_on_Hf": 0.85}}, "Si_O_Si_bridges": 42, "oxygens_on_one_Si": 11, "O_O_bonds": 0}, "structure_from_the_learned_potentials": {"cell_angstrom": [10.5, 10.5, 29.0], "elements": "O O Si O O O O O O Si Si Si Si O O Si O Si O O O Si Si O O Si O O Si O O O O Si O Si Si O O Si O O O O O O O O Si O O O Si O O O O Si Si Si Si O Si Si O O O O O Si O O Hf O O Hf O Hf Hf O O O Hf Hf O O Hf O Hf O Hf O O O Hf O Hf O O O O O Hf O O O O O O O O O O O O O O O O Hf O O Hf Hf O O O Hf O O Hf Hf O O O Hf O O Hf Hf O Hf Hf Hf Y Tm O O O Y O O O O Tm Tm O Tm O O O O Y Y", "tags": "11001001010010001110111011101010100111100110100101100101011000010011101021212121212121112222221211111221222211121111211111121122221122221221212211111111111111111111", "positions_angstrom": [[9.97, 2.23, 12.938], [4.464, 8.32, 9.844], [0.344, 5.976, 6.128], [9.718, 9.804, 5.317], [4.548, 1.614, 9.969], [4.152, 6.838, 7.815], [7.251, 0.693, 5.201], [9.152, 4.372, 11.319], [0.529, 8.757, 7.435], [7.3, 0.44, 11.177], [0.458, 9.596, 8.807], [3.5, 6.407, 6.388], [5.575, 5.039, 11.904], [6.832, 5.11, 6.678], [0.654, 3.058, 7.86], [5.507, 4.121, 6.546], [6.938, 0.035, 9.648], [9.422, 8.731, 11.134], [8.015, 5.533, 9.14], [6.113, 8.684, 7.821], [2.293, 2.314, 9.728], [5.084, 3.014, 9.513], [8.35, 5.703, 10.754], [4.323, 5.068, 5.931], [4.891, 1.153, 14.73], [1.85, 9.226, 11.292], [5.506, 4.354, 13.358], [5.189, 3.599, 8.055], [0.838, 2.084, 9.106], [5.562, 2.706, 5.674], [6.998, 5.768, 11.624], [8.28, 10.356, 7.404], [8.222, 9.669, 11.75], [6.818, 10.139, 8.087], [4.544, 0.043, 5.284], [4.875, 0.118, 16.056], [3.142, 1.634, 10.96], [4.978, 8.244, 18.113], [9.592, 9.269, 9.61], [5.759, 1.071, 5.838], [3.595, 9.379, 7.435], [4.368, 6.017, 11.428], [8.014, 1.931, 11.256], [9.48, 6.137, 7.058], [3.296, 2.541, 12.23], [8.721, 3.647, 7.408], [3.735, 7.748, 5.426], [1.672, 9.022, 9.69], [0.486, 8.895, 5.801], [10.341, 2.295, 10.322], [9.116, 7.121, 11.07], [1.92, 6.02, 6.606], [4.563, 8.34, 8.239], [6.056, 0.719, 12.144], [1.916, 9.595, 5.356], [5.609, 3.901, 10.667], [0.292, 7.362, 5.232], [4.335, 7.661, 11.349], [9.392, 2.761, 11.514], [8.717, 0.44, 5.933], [3.476, 9.358, 5.807], [0.119, 4.393, 5.649], [10.071, 3.192, 6.643], [10.068, 2.427, 14.594], [9.642, 1.796, 5.931], [0.574, 0.648, 8.431], [2.844, 8.112, 11.874], [2.556, 0.191, 11.377], [10.053, 5.563, 16.127], [8.234, 5.179, 7.545], [5.506, 8.171, 12.263], [5.866, 0.78, 7.434], [6.621, 6.005, 22.272], [10.106, 5.771, 20.245], [4.872, 7.118, 21.981], [8.148, 4.68, 16.377], [6.619, 4.632, 23.745], [4.823, 4.261, 19.7], [1.373, 3.341, 23.373], [7.523, 0.279, 14.46], [3.122, 4.632, 23.743], [6.498, 0.542, 19.995], [8.372, 8.592, 23.368], [2.962, 2.015, 18.098], [1.374, 9.847, 21.786], [10.03, 8.729, 16.097], [8.448, 4.526, 19.738], [8.473, 5.85, 18.169], [3.12, 6.005, 22.27], [3.121, 9.882, 23.744], [10.122, 0.758, 22.268], [10.122, 4.635, 23.745], [3.122, 2.191, 23.799], [6.622, 7.441, 23.797], [1.409, 9.648, 19.565], [1.373, 4.596, 21.789], [10.102, 7.375, 17.6], [1.508, 8.467, 17.747], [10.115, 8.466, 19.412], [10.097, 3.306, 19.952], [3.516, 0.363, 16.896], [8.37, 4.596, 21.79], [8.372, 3.341, 23.372], [4.892, 2.606, 18.313], [10.122, 2.193, 23.797], [3.121, 7.441, 23.795], [4.872, 1.87, 21.982], [10.122, 7.444, 23.796], [6.152, 0.459, 17.021], [4.944, 5.482, 18.082], [2.898, 5.962, 16.067], [8.37, 9.846, 21.784], [5.052, 9.165, 15.416], [10.147, 0.414, 20.16], [2.969, 3.273, 19.731], [3.258, 0.529, 19.851], [8.371, 7.121, 21.981], [3.121, 5.722, 20.119], [6.618, 5.814, 20.086], [6.737, 1.875, 18.443], [6.683, 8.474, 19.937], [8.325, 3.252, 17.914], [1.441, 4.661, 16.328], [6.621, 0.756, 22.272], [6.459, 3.448, 15.964], [1.315, 0.596, 18.053], [10.121, 9.884, 23.738], [1.373, 8.592, 23.369], [4.871, 9.843, 21.787], [1.373, 1.873, 21.982], [8.393, 9.551, 19.644], [1.259, 4.547, 19.713], [4.873, 4.594, 21.787], [6.622, 2.191, 23.798], [6.622, 9.882, 23.743], [4.872, 8.589, 23.371], [3.076, 8.508, 19.923], [8.371, 1.872, 21.981], [3.121, 0.756, 22.273], [6.594, 7.005, 18.353], [1.371, 7.121, 21.98], [4.828, 9.521, 19.706], [10.121, 6.007, 22.273], [4.873, 3.34, 23.37], [4.885, 4.944, 15.844], [2.899, 2.102, 14.285], [8.407, 0.5, 18.164], [1.236, 3.295, 17.873], [0.336, 9.054, 11.911], [10.093, 1.855, 18.402], [1.156, 5.851, 18.116], [6.706, 3.308, 19.917], [3.205, 3.258, 16.227], [6.761, 6.138, 16.267], [8.303, 10.034, 16.226], [5.915, 9.661, 13.588], [8.732, 3.336, 14.834], [1.282, 10.037, 16.103], [0.948, 3.277, 14.81], [1.994, 0.35, 14.404], [10.028, 1.178, 15.697], [8.102, 8.369, 17.794], [3.133, 7.006, 18.224], [6.72, 2.318, 14.098]]}, "structure_after_r2SCAN": {"cell_angstrom": [10.5, 10.5, 29.0], "elements": "O O Si O O O O O O Si Si Si Si O O Si O Si O O O Si Si O O Si O O Si O O O O Si O Si Si O O Si O O O O O O O O Si O O O Si O O O O Si Si Si Si O Si Si O O O O O Si O O Hf O O Hf O Hf Hf O O O Hf Hf O O Hf O Hf O Hf O O O Hf O Hf O O O O O Hf O O O O O O O O O O O O O O O O Hf O O Hf Hf O O O Hf O O Hf Hf O O O Hf O O Hf Hf O Hf Hf Hf Y Tm O O O Y O O O O Tm Tm O Tm O O O O Y Y", "tags": "11001001010010001110111011101010100111100110100101100101011000010011101021212121212121112222221211111221222211121111211111121122221122221221212211111111111111111111", "positions_angstrom": [[10.067, 2.427, 12.73], [4.471, 8.354, 9.845], [0.344, 5.976, 6.128], [9.718, 9.804, 5.317], [4.247, 1.677, 9.766], [4.152, 6.838, 7.815], [7.251, 0.693, 5.201], [9.035, 4.426, 11.229], [0.529, 8.757, 7.435], [7.194, 0.456, 11.183], [0.458, 9.596, 8.807], [3.5, 6.407, 6.388], [5.486, 5.09, 11.809], [6.832, 5.11, 6.678], [0.654, 3.058, 7.86], [5.507, 4.121, 6.546], [6.987, 0.144, 9.604], [9.374, 8.773, 11.118], [7.973, 5.604, 9.096], [6.113, 8.684, 7.821], [1.89, 2.389, 10.038], [5.009, 3.017, 9.501], [8.268, 5.775, 10.71], [4.323, 5.068, 5.931], [4.826, 1.579, 14.606], [1.816, 9.255, 11.299], [5.409, 4.491, 13.294], [5.189, 3.599, 8.055], [0.622, 2.087, 9.132], [5.562, 2.706, 5.674], [6.892, 5.838, 11.522], [8.28, 10.356, 7.404], [8.172, 9.715, 11.714], [6.818, 10.139, 8.087], [4.544, 0.043, 5.284], [4.754, 0.578, 15.931], [3.021, 1.673, 10.968], [4.976, 8.891, 17.862], [9.58, 9.264, 9.584], [5.759, 1.071, 5.838], [3.595, 9.379, 7.435], [4.275, 6.014, 11.257], [7.802, 1.985, 11.513], [9.48, 6.137, 7.058], [3.433, 2.666, 12.103], [8.721, 3.647, 7.408], [3.735, 7.748, 5.426], [1.669, 9.043, 9.693], [0.486, 8.895, 5.801], [9.818, 2.243, 10.041], [9.048, 7.168, 11.062], [1.92, 6.02, 6.606], [4.563, 8.34, 8.239], [5.796, 0.559, 11.915], [1.916, 9.595, 5.356], [5.586, 3.854, 10.667], [0.292, 7.362, 5.232], [4.27, 7.658, 11.329], [9.217, 2.818, 11.42], [8.717, 0.44, 5.933], [3.476, 9.358, 5.807], [0.119, 4.393, 5.649], [10.071, 3.192, 6.643], [10.054, 2.834, 14.347], [9.642, 1.796, 5.931], [0.574, 0.648, 8.431], [2.782, 8.105, 11.851], [2.542, 0.201, 11.4], [10.054, 5.915, 15.663], [8.234, 5.179, 7.545], [5.39, 8.078, 12.349], [5.866, 0.78, 7.434], [6.58, 6.782, 21.961], [10.073, 6.587, 19.85], [4.831, 7.896, 21.67], [8.215, 5.23, 16.003], [6.578, 5.41, 23.433], [4.786, 4.922, 19.426], [1.332, 4.119, 23.061], [7.364, 0.509, 14.252], [3.082, 5.41, 23.432], [6.492, 1.26, 19.684], [8.331, 9.369, 23.056], [2.893, 2.653, 17.913], [1.334, 10.624, 21.474], [10.011, 9.211, 15.965], [8.428, 5.236, 19.416], [8.431, 6.524, 17.782], [3.08, 6.782, 21.958], [3.08, 10.66, 23.433], [10.081, 1.536, 21.957], [10.081, 5.412, 23.433], [3.081, 2.969, 23.487], [6.581, 8.219, 23.486], [1.41, 10.348, 19.341], [1.332, 5.374, 21.477], [10.08, 8.027, 17.616], [1.479, 9.095, 17.606], [10.051, 9.259, 19.219], [10.077, 4.067, 19.708], [3.421, 0.929, 16.766], [8.329, 5.374, 21.478], [8.331, 4.118, 23.06], [4.809, 3.248, 18.08], [10.081, 2.971, 23.485], [3.08, 8.218, 23.483], [4.831, 2.647, 21.67], [10.081, 8.222, 23.484], [6.042, 0.902, 16.881], [4.983, 6.132, 17.807], [2.948, 6.466, 15.78], [8.329, 10.624, 21.473], [4.722, 9.6, 15.313], [10.057, 1.173, 19.89], [2.922, 3.993, 19.486], [3.166, 1.282, 19.627], [8.33, 7.898, 21.669], [3.076, 6.456, 19.782], [6.631, 6.532, 19.813], [6.704, 2.657, 17.927], [6.613, 9.173, 19.71], [8.409, 3.956, 17.622], [1.428, 5.218, 16.021], [6.58, 1.533, 21.96], [6.496, 3.696, 15.946], [1.234, 1.245, 17.814], [10.08, 10.662, 23.426], [1.332, 9.369, 23.057], [4.83, 10.62, 21.476], [1.332, 2.65, 21.67], [8.277, 10.364, 19.391], [1.238, 5.269, 19.409], [4.832, 5.372, 21.475], [6.582, 2.969, 23.486], [6.581, 10.66, 23.432], [4.831, 9.366, 23.059], [3.103, 9.253, 19.627], [8.33, 2.65, 21.669], [3.08, 1.533, 21.961], [6.569, 7.707, 18.16], [1.33, 7.899, 21.668], [4.845, 10.274, 19.396], [10.08, 6.784, 21.961], [4.832, 4.118, 23.059], [4.871, 5.344, 15.685], [2.89, 2.557, 14.147], [8.35, 1.241, 17.839], [1.211, 3.952, 17.634], [0.291, 9.091, 11.889], [10.057, 2.552, 18.19], [1.107, 6.496, 17.737], [6.698, 4.025, 19.487], [3.162, 3.781, 15.999], [6.76, 6.526, 15.75], [8.344, 10.566, 16.025], [5.774, 9.73, 13.55], [8.67, 3.703, 14.484], [1.239, 10.572, 15.936], [0.913, 3.697, 14.577], [1.959, 0.807, 14.199], [9.968, 1.618, 15.46], [8.049, 9.056, 17.629], [3.142, 7.679, 17.903], [6.657, 2.594, 13.992]]}, "notes_on_the_results": {"known_limit": "Where our DFT code holds a lanthanide's 4f shell in the core, it uses pslibrary's PAW files with an added f projector. That projector was set by agreement with VASP, so a repeat in VASP isn't wholly independent. "}, "run_times": ["melt and quench of 2 cells with the learned potential PET-MAD, 64 runs (164 atoms): 2,358 to 5,002 s each on 4 vCPUs (AMD EPYC, Intel Xeon).", "r²SCAN relaxation in our DFT code, 128 runs (164 atoms): 153 to 1,364 s each on 16 vCPUs (AMD EPYC, Intel Xeon).", "HSE06 single point in our DFT code, 4 runs (164 atoms): 832 to 1,126 s each on 16 vCPUs (AMD EPYC, Intel Xeon)."]}